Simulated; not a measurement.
{"formula": "C15H14ClN3O5", "space_group": "P-1", "property": "relaxed structure and formation energy", "method": {"name": "r²SCAN+rVV10", "program": "dft", "known_error": "On molecular and organic crystals with hydrogen in our tests, none with a Hubbard U, it put 14 formation energies 0.1 eV per atom below their measured enthalpies, and made volumes 5% too small, on average. Its competing phases and elements may have used any of our builds. Put on one zero, their energies agreed within 0.13 meV per atom in nine of ten, but about one magnetic run in fifty ended in another state."}, "notes": ["The hull is built from a list of measured and predicted phases of these elements, in the same method. Most of those were relaxed by a learned potential and then loosely by DFT, which in a few left the potential's cell as it was.", "The formation energy leaves out zero-point energy, which matters with so much hydrogen, and in our tests those of compounds rich in N–H bonds lay 0.06 to 0.19 eV per atom below their measured enthalpies.", "The cohesive energy is relative to free atoms, and not to free molecules.", "An organic compound can lie far above the hull and still keep, since its bonds change only over high barriers.", "The groups are judged by their atoms' distances, and leave out bonds to metals.", "A label such as C1 counts that element's sites, in the structure's order.", "The formation energy is relative to graphite, H₂ molecules, O₂ molecules, N₂ molecules and Cl₂ molecules.", "Our list of phases has no other structure of this formula, so none was compared."], "caution": "Some of these results are doubtful; see the notes after them.", "structure": {"cell": {"a": 6.932, "b": 6.888, "c": 15.187, "alpha": 84.82, "beta": 90.45, "gamma": 83.37}, "sites": [["C", "2i", 0.0213, 0.3365, 0.2833], ["C", "2i", 0.0535, 0.1652, 0.3387], ["C", "2i", 0.0766, 0.3362, 0.1955], ["C", "2i", 0.1429, 0.997, 0.3047], ["C", "2i", 0.1572, 0.1644, 0.1597], ["C", "2i", 0.1929, 0.9927, 0.2169], ["C", "2i", 0.2054, 0.1661, 0.0668], ["C", "2i", 0.3001, 0.3348, 0.539], ["C", "2i", 0.2966, 0.0798, 0.7583], ["C", "2i", 0.3119, 0.8605, 0.8993], ["C", "2i", 0.3221, 0.1089, 0.6674], ["C", "2i", 0.3476, 0.8957, 0.8033], ["C", "2i", 0.4002, 0.9534, 0.6211], ["C", "2i", 0.4276, 0.7393, 0.7571], ["C", "2i", 0.4536, 0.7702, 0.6669], ["H", "2i", 0.0471, 0.5299, 0.6925], ["H", "2i", 0.0099, 0.1601, 0.407], ["H", "2i", 0.2103, 0.308, 0.0292], ["H", "2i", 0.2298, 0.2397, 0.498], ["H", "2i", 0.2312, 0.2032, 0.7913], ["H", "2i", 0.2413, 0.487, 0.5215], ["H", "2i", 0.2632, 0.8597, 0.1927], ["H", "2i", 0.3327, 0.1541, 0.9186], ["H", "2i", 0.4113, 0.469, 0.9116], ["H", "2i", 0.4139, 0.9717, 0.5501], ["H", "2i", 0.4571, 0.3171, 0.5283], ["H", "2i", 0.4156, 0.6867, 0.0572], ["H", "2i", 0.4693, 0.5955, 0.7911], ["H", "2i", 0.5154, 0.6487, 0.6315], ["O", "2i", 0.1511, 0.8307, 0.4437], ["O", "2i", 0.2607, 0.2924, 0.6301], ["O", "2i", 0.2653, 0.6712, 0.3352], ["O", "2i", 0.3055, 0.6943, 0.9371], ["O", "2i", 0.4764, 0.3398, 0.9003], ["N", "2i", 0.1886, 0.8205, 0.3648], ["N", "2i", 0.2366, 0.004, 0.0305], ["N", "2i", 0.2819, 0.0238, 0.9436], ["Cl", "2i", 0.0439, 0.5562, 0.1299]], "relaxed_in": "r²SCAN+rVV10", "before_relaxation": {"source": "a measured one from the Crystallography Open Database", "space_group": "P-1", "cell": {"a": 7.176, "b": 7.179, "c": 15.395, "alpha": 83.82, "beta": 89.95, "gamma": 80.19}, "sites": [["C", "2i", 0.0387, 0.3259, 0.281], ["C", "2i", 0.069, 0.1595, 0.3356], ["C", "2i", 0.0887, 0.3238, 0.194], ["C", "2i", 0.1506, 0.9938, 0.3029], ["C", "2i", 0.1635, 0.1554, 0.1593], ["C", "2i", 0.196, 0.9882, 0.2159], ["C", "2i", 0.2063, 0.1559, 0.0662], ["C", "2i", 0.2835, 0.3508, 0.5424], ["C", "2i", 0.2874, 0.0904, 0.7584], ["C", "2i", 0.3063, 0.8706, 0.8984], ["C", "2i", 0.3104, 0.1216, 0.6691], ["C", "2i", 0.3373, 0.9103, 0.8024], ["C", "2i", 0.387, 0.9713, 0.6231], ["C", "2i", 0.4157, 0.7598, 0.7561], ["C", "2i", 0.4381, 0.7933, 0.6678], ["H", "2i", 0.0148, 0.5608, 0.6979], ["H", "2i", 0.035, 0.1582, 0.394], ["H", "2i", 0.2088, 0.2708, 0.0323], ["H", "2i", 0.2148, 0.2799, 0.5083], ["H", "2i", 0.2378, 0.1916, 0.7892], ["H", "2i", 0.2414, 0.4844, 0.5267], ["H", "2i", 0.2478, 0.8738, 0.1954], ["H", "2i", 0.334, 0.124, 0.923], ["H", "2i", 0.382, 0.431, 0.921], ["H", "2i", 0.4035, 0.9907, 0.5631], ["H", "2i", 0.4162, 0.3194, 0.5312], ["H", "2i", 0.437, 0.678, 0.072], ["H", "2i", 0.4524, 0.6383, 0.7849], ["H", "2i", 0.4893, 0.6925, 0.6371], ["O", "2i", 0.1633, 0.8291, 0.4403], ["O", "2i", 0.2513, 0.3041, 0.6327], ["O", "2i", 0.2584, 0.6707, 0.3336], ["O", "2i", 0.3018, 0.7107, 0.9342], ["O", "2i", 0.457, 0.3422, 0.9026], ["N", "2i", 0.1926, 0.819, 0.3626], ["N", "2i", 0.24, 0.0012, 0.0308], ["N", "2i", 0.2787, 0.0246, 0.9432], ["Cl", "2i", 0.0579, 0.5393, 0.1282]]}}, "values": {"formation_energy_eV_per_atom": -0.198, "energy_above_hull_meV_per_atom": 360, "cohesive_energy_eV_per_atom": 4.89, "band_gap_eV": 1.99, "gap_is_direct": false, "least_direct_gap_eV": 2.07, "density_g_per_cm3": 1.63, "volume_Å3_per_atom": 9.44, "magnetic_order": "none", "covalent_groups_of_non_metals_per_formula_unit": {"C15H12ClN3O4": 1, "H2O": 1}, "dimensions_of_bonding": 0, "is_polar": false, "nearest_neighbours_Å": {"H–O": 0.97, "H–N": 1.04, "C–H": 1.08, "O–N": 1.23, "C–O": 1.24, "C–N": 1.29, "C–C": 1.38, "C–Cl": 1.73}, "neighbours": {"C1, C2, C6, C9, C13, C14 and C15": "1 H at 1.08 Å and 2 C at 1.38 to 1.40 Å (C–C–C 119 to 121°)", "C3": "2 C at 1.39 and 1.41 Å (122° apart) and 1 Cl at 1.73 Å", "C4": "2 C at 1.38 and 1.39 Å and 1 N at 1.46 Å", "C5 and C12": "3 C at 1.39 to 1.48 Å", "C7": "1 H at 1.09 Å, 1 N at 1.29 Å and 1 C at 1.45 Å (N–C–C 120°)", "C8": "3 H (2 at 1.09 and 1 at 1.10 Å) and 1 O at 1.42 Å", "C10": "1 O at 1.24 Å, 1 N at 1.36 Å and 1 C at 1.48 Å", "C11": "1 O at 1.36 Å and 2 C at 1.39 Å", "H1, H2, H3, H4, H5, H6, H7, H10, H11, H13 and H14": "1 C at 1.08 to 1.10 Å", "H8": "1 N at 1.04 Å, facing 1 O at 1.71 Å (N–H···O 162°)", "H9": "1 O at 0.98 Å, facing 1 O at 1.72 Å (O–H···O 176°)", "H12": "1 O at 0.97 Å, facing 1 O at 1.97 Å (O–H···O 152°)", "O1 and O3": "1 N at 1.23 Å", "O2": "2 C at 1.36 and 1.42 Å (117° apart)", "O4": "1 C at 1.24 Å", "O5": "2 H at 0.97 and 0.98 Å (105° apart)", "N1": "2 O at 1.23 Å (123° apart) and 1 C at 1.46 Å", "N2": "1 C at 1.29 Å and 1 N at 1.36 Å (C–N–N 115°)", "N3": "1 H at 1.04 Å, 1 N at 1.36 Å and 1 C at 1.36 Å (N–N–C 119°)", "Cl": "1 C at 1.73 Å"}, "lowest_mixture_of_other_formulas": [{"formula": "(NH4)4(CO3)(HCO3)2·H2O", "space_group": "Fmm2", "share_of_atoms": 0.487, "formation_energy_eV_per_atom": -0.915, "structure_is_from": "the Materials Project"}, {"formula": "C", "share_of_atoms": 0.355}, {"formula": "NH4Cl", "space_group": "P-43m", "share_of_atoms": 0.158, "formation_energy_eV_per_atom": -0.706, "structure_is_from": "the Materials Project"}], "energy_above_that_mixture_meV_per_atom": 360}, "measured": ["Measured at 298 K: a = 7.176 Å, b = 7.179 Å, c = 15.395 Å, α = 83.82°, β = 89.95° and γ = 80.19° (Liu and Wang, Acta Crystallographica E, 2011; COD 2230595). The relaxed volume is 7.7% smaller. In the measured cell, the relaxed fractional coordinates put every atom but H within 0.19 Å of its measured place, and every H within 0.39 Å. A measured place of H is often rough, above all where it was found with X-rays, which hardly see H and put it too near the atom that it is bonded to."], "notes_on_the_results": {"notes": ["DFT reaches this structure both by itself and after a learned potential has taken the relaxation's first steps. No distortion of lower symmetry was looked for, except any that an order of spins or orbitals brings, so the crystal may be unstable against one.", "Its volume ends 8% smaller than in the measured structure from which it began. The calculation leaves out thermal and zero-point expansion.", "The strongest bonds, judged by their lengths, form separate C₁₅H₁₂O₄N₃Cl and H₂O groups, and the shortest contact between those is H–O at 1.71 Å. Between atoms other than H it is O–O at 2.70 Å.", "No moments survive from a start with parallel spins.", "The band gap is indirect, from Γ to the zone-boundary point k = (0.5, 0.5, 0.5). The least direct gap lies at the zone-boundary point k = (0, 0.5, 0). Here k is in the reciprocal axes of the conventional cell.", "In our tests on crystals of molecules, so narrow a gap in r²SCAN+rVV10 was typically 25 to 40% narrower than HSE06's, which may itself be too narrow."]}, "run_times": {"relaxation_and_ground_state": ["The learned potential PET-MAD, first guess at the structure, which DFT may not use (76 atoms): 36 s on 4 vCPUs (Intel Xeon).", "r²SCAN+rVV10 single point, 2 runs (76 atoms, 16 k-points, spin-polarised): 16 to 44 s each on 16 vCPUs.", "r²SCAN+rVV10 relaxation, 5 runs (76 atoms): from 18 s (12 k-points, 2 steps) to 83 s (60 k-points, 2 steps) on 16 vCPUs, summing to 3.6 min.", "r²SCAN+rVV10 single point with band energies, 2 runs (76 atoms, 16 k-points): 20 s (bands at 61 k-points) and 31 s (bands at 58 k-points) on 16 vCPUs.", "Together these used 90 vCPU-minutes."]}}